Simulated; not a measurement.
{"formula": "Ca3Au2Ga4", "space_group": "C2/m", "property": "relaxed structure and formation energy", "method": {"name": "r²SCAN", "program": "our DFT code", "known_error": "On alloys and other crystals with few anions or none in our tests, it missed measured formation enthalpies by 0.05 eV per atom and volumes by 1.5% on average. Its competing phases and elements may have used any of our builds. Put on one zero, their energies agreed within 0.13 meV per atom in nine of ten, but about one magnetic run in fifty ended in another state."}, "notes": ["A learned potential took the relaxation's first steps, and DFT finished it. No distortion of lower symmetry was looked for, except any that an order of spins or orbitals brings, so the crystal may be unstable against one.", "The values with spin–orbit coupling rest on a further run, with no atom moved. All the others leave it out. In our tests on six compounds, our DFT code and VASP differed by 0.01 eV per atom on average in the coupling's effect on the formation energy.", "The hull is built from a list of measured and predicted phases of these elements, in the same method. Most of those were relaxed by a learned potential and then loosely by DFT, which in a few left the potential's cell as it was.", "In our tests the cohesive energies of 22 transition metals missed by 0.4 eV per atom on average, and a compound carries its elements' errors in proportion.", "The states at the Fermi level are averaged over about 0.1 eV.", "A label such as Ca1 counts that element's sites, in the structure's order.", "The formation energy is relative to fcc Ca, fcc Au and α-Ga.", "Our list of phases has no other structure of this formula, so none was compared."], "values": {"formation_energy_eV_per_atom": -0.704, "energy_above_hull_meV_per_atom": 14, "cohesive_energy_eV_per_atom": 3.42, "band_gap_eV": 0.0, "states_at_fermi_level_per_eV_per_atom": 0.4, "unenhanced_sommerfeld_coefficient_mJ_per_K2_per_mol_of_atoms": 0.94, "density_g_per_cm3": 6.81, "volume_Å3_per_atom": 21.49, "magnetic_order": "none", "formation_energy_with_spin_orbit_eV_per_atom": -0.714, "band_gap_with_spin_orbit_eV": 0.0, "states_at_fermi_level_with_spin_orbit_per_eV_per_atom": 0.41, "dimensions_of_bonding": 3, "is_polar": false, "nearest_neighbours_Å": {"Ga–Ga": 2.59, "Au–Ga": 2.62, "Ca–Ga": 3.04}, "neighbours": {"Ca1": "8 Ga (2 at 3.04, 2 at 3.08 and 4 at 3.33 Å), 4 Au at 3.10 Å and 2 Ca at 3.66 Å", "Ca2": "8 Ga at 3.07 to 3.53 Å, 4 Au (1 at 3.08, 2 at 3.15 and 1 at 3.36 Å) and 1 Ca at 3.66 Å", "Au": "3 Ga (2 at 2.62 and 1 at 2.66 Å) and 6 Ca at 3.08 to 3.36 Å", "Ga1": "2 Ga at 2.59 and 3.03 Å, 2 Au at 2.62 Å and 6 Ca at 3.04 to 3.32 Å", "Ga2": "3 Ga (2 at 2.64 and 1 at 3.03 Å), 1 Au at 2.66 Å and 6 Ca at 3.08 to 3.53 Å"}, "lowest_mixture_of_other_formulas": [{"formula": "CaAuGa", "space_group": "Imm2", "share_of_atoms": 0.667, "formation_energy_eV_per_atom": -0.776, "structure_is_by_analogy": true}, {"formula": "CaGa2", "space_group": "P6_3/mmc", "share_of_atoms": 0.333, "formation_energy_eV_per_atom": -0.601, "structure_is_from": "the Materials Project"}], "energy_above_that_mixture_meV_per_atom": 14}, "structure": {"cell": {"a": 10.825, "b": 4.45, "c": 8.651, "beta": 111.84}, "sites": [["Ca", "2a", 0, 0, 0], ["Ca", "4i", 0.3191, 0, 0.3517], ["Au", "4i", 0.4021, 0, 0.7328], ["Ga", "4i", 0.0169, 0, 0.3593], ["Ga", "4i", 0.2549, 0, 0.9202]], "relaxed_in": "r²SCAN", "before_relaxation": {"source": "a calculated one from the Alexandria database", "space_group": "C2/m", "cell": {"a": 10.864, "b": 4.514, "c": 8.755, "beta": 112.53}, "sites": [["Ca", "2a", 0, 0, 0], ["Ca", "4i", 0.3192, 0, 0.3514], ["Au", "4i", 0.4033, 0, 0.7335], ["Ga", "4i", 0.018, 0, 0.3603], ["Ga", "4i", 0.2579, 0, 0.9221]]}}, "notes_on_the_results": {"notes": ["The CaAuGa in the mixture lies 7 meV per atom below a measured form, which is in space group Pnma (COD 1510615).", "The relaxed crystal is itself among the listed phases, one from Alexandria.", "No moments survive from a start with parallel spins."]}, "run_times": {"relaxation_and_ground_state": ["The learned potential PET-MAD, first guess at the structure, which DFT may not use (9 atoms): 11 s on 4 vCPUs (AMD EPYC).", "Our DFT code, r²SCAN single point, 2 runs (9 atoms): 15 s (192 k-points, light settings) and 16 s (50 k-points, spin-polarised) on 4 vCPUs (AMD EPYC).", "Our DFT code, r²SCAN single point, 2 runs (9 atoms): 8 s (192 k-points, spin-polarised, light settings) and 12 s (480 k-points) on 16 vCPUs (AMD EPYC).", "Our DFT code, r²SCAN relaxation (9 atoms, 240 k-points, 5 steps): 14 s on 16 vCPUs (AMD EPYC).", "Our DFT code, r²SCAN single point with band energies (9 atoms, 240 k-points, bands at 314 k-points): 23 s on 16 vCPUs (AMD EPYC).", "Our DFT code, r²SCAN single point with density of states (9 atoms, 98 k-points, 784-point k-mesh for the density of states): 9 s on 16 vCPUs (AMD EPYC).", "Our DFT code, r²SCAN+SOC single point with density of states (9 atoms, 98 k-points, 784-point k-mesh for the density of states): 43 s on 16 vCPUs (AMD EPYC).", "Together these used 32 vCPU-minutes."]}}